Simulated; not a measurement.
{"formula": "Ag2Al2Te3S", "space_group": "C2", "property": "lattice thermal conductivity", "of": {"temperature_K": 300}, "method": {"name": "the phonons' Boltzmann equation with three-phonon, four-phonon and isotope scattering, and wave-like tunnelling between branches, on forces from r²SCAN+rVV10", "program": "The DFT code, phono3py 4.13 and FourPhonon 1.3, with our own scripts for the force constants", "known_error": "In our test of r²SCAN near 300 K on 44 crystals that are bonded in three dimensions, it lay typically 13% above single crystals' measured values and 50% above polycrystals', and one in ten was off by a factor of 2."}, "notes": ["Te and S are ordered here on sites with like surroundings, over which a real sample may mix them at random. The conductivity is the ordered model's. Scattering by disorder is left out, so the disordered alloy's may be several times lower, above all where it mixes unlike masses.", "The conductivity is a mean over directions, for the perfect lattice as it is at 0 K, whether or not that survives to this temperature.", "The force constants were fitted to the forces in 178 randomly displaced supercells, with Born charges found by perturbation theory with r²SCAN.", "The strongest bonds set the cubic forces' share, which says little of a loosely held atom.", "The carriers' medians are weighted by the heat that each mode carries, and that of the free path needn't be the product of the other two. These medians follow whichever modes still carry the heat, so more scattering can raise them.", "Branches are counted from the lowest at each wavevector.", "The phonons' mesh has 1,430 wavevectors, and a listed mode's share of the heat is that of all its equivalent wavevectors together. The modes nearest Γ also stand for the longer waves that the mesh misses, so their shares, and those of the lowest frequencies, depend on the mesh. The four-phonon rates are sampled at random, so the lifetime and share of a mode that is scattered mostly that way can be far off.", "Tunnelling between branches is in the conductivity, and is left out of the shares of the heat and of the medians.", "The grains' walls are taken to scatter every phonon. The values by axis within one grain have the bulk crystal's tunnelling.", "An element's sites are numbered in the order in which the structure lists them.", "Wavevectors q are in the reciprocal axes of the conventional cell.", "The values leave out spin–orbit coupling.", "The remaining notes are on the crystal's structure and ground state.", "r²SCAN+rVV10 puts Cu's and Ag's filled d levels too high, so such a compound's gap is typically 0.6 to 1.1 eV too narrow, and can close."], "structure": {"cell": {"a": 12.931, "b": 6.252, "c": 6.12, "beta": 116.75}, "sites": [["Ag", "4c", 0.1121, 0, 0.8313], ["Al", "4c", 0.1183, 0.4647, 0.3849], ["Te", "2a", 0, 0.7032, 0], ["Te", "4c", 0.2476, 0.2207, 0.2635], ["S", "2b", 0, 0.2751, 0.5]], "relaxed_in": "r²SCAN+rVV10", "starting_structure": "a calculated one, made by putting other elements into a structure from the Materials Project or the Crystallography Open Database and relaxing it with the learned potential PET-OMat"}, "values": {"conductivity_W_per_m_K": 0.94, "conductivity_by_axis_W_per_m_K": {"a": 0.99, "b": 1.0, "c": 0.97}, "principal_conductivities_W_per_m_K": [0.77, 1.0, 1.1], "isotopically_pure_conductivity_W_per_m_K": 0.95, "conductivity_in_100_nm_grains_W_per_m_K": 0.68, "conductivity_by_axis_within_one_100_nm_grain_W_per_m_K": {"a": 0.7, "b": 0.71, "c": 0.66}, "frequency_below_which_heat_is_carried_in_100_nm_grains_cm-1": {"50%": 33, "90%": 139}, "percent_of_heat_by_the_lowest_three_branches_in_100_nm_grains": 56, "lattice_thermal_diffusivity_mm2_per_s": 0.68, "isochoric_heat_capacity_MJ_per_m3_K": 1.39, "heat_carriers": {"median_free_path_nm": 22, "median_speed_km_per_s": 1.5, "median_lifetime_ps": 15, "percent_of_heat_capacity_that_carries_half_the_heat": 0.6}, "frequency_below_which_heat_is_carried_cm-1": {"50%": 22, "90%": 101}, "percent_of_heat_by_frequency_cm-1": {"0 to 50": 79, "50 to 100": 10, "100 to 150": 3, "150 to 200": 2, "200 to 250": 0, "250 to 300": 1, "over 300": 5}, "percent_of_heat_by_branch": {"1": 28, "2": 30, "3": 10, "4": 6, "5": 7, "6": 2, "7 to 24": 16}, "modes_that_carry_the_most_heat": [{"branch": 1, "at": "q = (0, 0, 1/13)", "equivalent_wavevectors": 2, "frequency_cm-1": 7, "speed_km_per_s": 2.0, "lifetime_ps": 190, "percent_of_heat": 3.9}, {"branch": 2, "at": "q = (0, 1/11, 0)", "equivalent_wavevectors": 2, "frequency_cm-1": 11, "speed_km_per_s": 2.1, "lifetime_ps": 150, "percent_of_heat": 3.7}, {"branch": 2, "at": "q = (0, 1/11, 1/13)", "equivalent_wavevectors": 4, "frequency_cm-1": 13, "speed_km_per_s": 2.3, "lifetime_ps": 72, "percent_of_heat": 3.6}, {"branch": 1, "at": "q = (1/5, 0, −1/13)", "equivalent_wavevectors": 2, "frequency_cm-1": 7, "speed_km_per_s": 1.5, "lifetime_ps": 170, "percent_of_heat": 2.2}, {"branch": 2, "at": "q = (1/5, 0, −1/13)", "equivalent_wavevectors": 2, "frequency_cm-1": 13, "speed_km_per_s": 2.2, "lifetime_ps": 74, "percent_of_heat": 2.2}, {"branch": 1, "at": "q = (1/5, 1/11, −1/13)", "equivalent_wavevectors": 4, "frequency_cm-1": 12, "speed_km_per_s": 1.8, "lifetime_ps": 69, "percent_of_heat": 2.2}, {"branch": 2, "at": "q = (1/5, 0, 0)", "equivalent_wavevectors": 2, "frequency_cm-1": 12, "speed_km_per_s": 1.9, "lifetime_ps": 92, "percent_of_heat": 2.0}, {"branch": 2, "at": "q = (1/5, 1/11, −1/13)", "equivalent_wavevectors": 4, "frequency_cm-1": 13, "speed_km_per_s": 1.6, "lifetime_ps": 80, "percent_of_heat": 2.0}], "heat_capacity_weighted_anharmonic_linewidth_percent_of_frequency": 3.2, "cubic_forces_at_classical_thermal_displacements_percent_of_harmonic": 22, "four_phonon_percent_of_heat_carrying_phonons_scattering": 26, "tunnelling_percent_of_conductivity": 8}, "ground_state": {"method": "r²SCAN+rVV10", "program": "dft", "energy_above_hull_meV_per_atom": 37, "magnetic_order": "none"}, "notes_on_the_results": {"notes": ["The direction of the lowest principal value lies 29° from the normal to a and b.", "The conductivity would be 38% higher without four-phonon scattering, and 1% lower in the relaxation-time approximation.", "Our own correction for the longest sound waves, which phono3py's mesh samples poorly, gives 13% of the conductivity.", "Tunnelling isn't calculated again for the mean values without four-phonon scattering, with one isotope of each element and in grains, but is held at 0.08 W/(m K).", "By the fitted force constants, the lowest optical mode at Γ is 26 cm⁻¹, with 63% of its kinetic energy on Ag and 32% on Te (22% on Te2 and 10% on Te1); and the lowest mode of the waves that double the cell, at the zone-boundary point q = (1, 0, 0), is 27 cm⁻¹, with 61% of its kinetic energy on Ag and 37% on Te (28% on Te2). Under 40 cm⁻¹ the fit can be off by tens of cm⁻¹, and can hide a weak instability.", "A separate calculation of its harmonic spectrum, by frozen waves, found no imaginary mode at its own wavevectors."]}, "run_times": {"this_property": ["Drawing of randomly displaced supercells: 1 s on 4 vCPUs (AMD EPYC).", "r²SCAN+rVV10 single point, 158 runs: from 7 s (24 atoms, 12 k-points) to 33 s (40 atoms, 9 k-points) on 16 vCPUs (AMD EPYC), summing to 34 min.", "r²SCAN+rVV10 single point, 24 runs (24 atoms, 9 k-points): 17 to 26 s each on 4 vCPUs (AMD EPYC), summing to 9.2 min.", "r²SCAN DFPT permittivity and Born charges with their ground state (8 atoms, 72 k-points, further k-points of its own for the field's response): 35 s on 16 vCPUs (AMD EPYC).", "phono3py and FourPhonon, phonon Boltzmann transport with three-phonon scattering and randomly sampled four-phonon processes, after a fit of force constants to given forces (8 atoms, 1,430 three-phonon q-points): 5.2 min on 16 vCPUs (Intel Xeon).", "Together these used 11 vCPU-hours."]}}